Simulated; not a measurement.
{"material": "amorphous Mg₂Ta₂O₇ on GaN", "family": "amorphous insulators on GaN and silicon carbide", "design": {"channel": "GaN", "host": "Mg", "guest": "Ta", "share": 0.5, "nitrogen": 0}, "what": "one periodic stack of amorphous Mg₂Ta₂O₇ and GaN(0001), with two interfaces", "formula": "Ga120Mg20Ta20H18N120O79", "method": "Quenched from the melt with the learned potential PET-MAD, and partly relaxed in r²SCAN with the channel's inner planes held. The barriers use this stack's line-up, HSE06 edges for the channel, and dielectric-dependent PBE0 edges for the vibrating glass. The channel is two mirrored halves, whose backs are capped with hydrogen and face each other across a gap.", "check_against_measurements": {"summary": "Barriers for holes were compared with 18 photoemission values from three groups, mostly of simple oxides on GaN. A change of insulator within one group's values was 0.63 eV off, against 1.03 eV for predicting no change, but among the metal oxides alone it was hardly better than predicting no change. Barriers for electrons failed the same check (1.6 eV off, no better than no change), and oxynitrides, the interface's own dipole and the other properties are unchecked.", "properties": {"barrier for holes": {"bar": "missed, with an error in a change of 0.63 eV, where 0.5 was allowed and predicting no change gives 1.03", "least_change_taken_as_resolved": "0.65 eV"}}, "failed": {"barrier for electrons": "an error in a change of 1.63 eV, against a bar of 0.50 and 1.60 for predicting no change"}}, "known_limit": "Against 12 measured cases on GaN and SiC, ten of this method's conduction edges were within about 0.8 eV, as often high as low. MgO's was about 3 eV too low, and that of an oxide of Al and Ti 1.5 eV too high. So a change in the barrier for electrons between insulators was no better than predicting none.", "caveats": ["By our own rule, a cell is partly crystallised if its cations' strongest Bragg peak is over half a perfect crystal's. Glassy ones have 0.15 to 0.4 of it, and some lie between.", "The hybrid's gaps of these glasses can miss those of real films by about 2 eV either way. Silica's is 9.9 eV against a measured 8.9 (Afanas'ev and Stesmans, 2000), and MgO's barriers on GaN are 2.3 eV for holes and 0.1 for electrons, against a measured 1.2 and 2.8 (Supardan and colleagues, 2019)."], "against_photoemission": "This very pair wasn't compared. In the check's MgO on GaN, the insulator's conduction edge over the channel's valence edge is 2.91 eV below one group's measured value, and the barrier for holes is 1.12 eV above one group's measured value. In the check's Ta₂O₅ on GaN, the insulator's conduction edge over the channel's valence edge is 0.78 eV above one group's measured value, and the barrier for holes is 0.44 eV above one group's measured value. This design may miss by another amount.", "quench_ps": 13.8, "partly_crystallised": false, "strongest_bragg_peak_of_the_cations": 0.384, "barriers_ev": {"electrons": 1.129, "holes": 2.01}, "r2scan_gap_at_one_k_point_ev": 2.387, "largest_force_left_ev_angstrom": 0.135, "structure_from_learned_potential": {"lattice_angstrom": [[9.567, 5.524, 0.0], [-9.567, 5.524, 0.0], [0.0, 0.0, 46.236]], "sites_fractional": [["Ga", 0.9991, 0.4963, 0.6062], ["Ga", 0.1653, 0.8311, 0.6055], ["Ga", 0.9987, 0.9991, 0.609], ["Ga", 0.1661, 0.3293, 0.6096], ["Ga", 0.3335, 0.663, 0.6068], ["Ga", 0.332, 0.1657, 0.6053], ["Ga", 0.5014, 0.4987, 0.6084], ["Ga", 0.6666, 0.831, 0.6076], ["Ga", 0.4967, 0.9951, 0.6059], ["Ga", 0.6659, 0.3295, 0.6059], ["Ga", 0.8353, 0.6671, 0.6059], ["Ga", 0.8311, 0.1646, 0.6053], ["N", 0.1663, 0.663, 0.5929], ["N", 0.3319, 0.9975, 0.5927], ["N", 0.1646, 0.1645, 0.5933], ["N", 0.3327, 0.4961, 0.5939], ["N", 0.499, 0.8293, 0.5928], ["N", 0.5003, 0.3323, 0.593], ["N", 0.6681, 0.6657, 0.593], ["N", 0.8319, 0.9983, 0.593], ["N", 0.662, 0.1618, 0.5923], ["N", 0.8337, 0.4988, 0.5928], ["N", 0.001, 0.8345, 0.5927], ["N", 1.0, 0.3313, 0.5931], ["Ga", 0.1669, 0.6659, 0.5506], ["Ga", 0.3333, 0.9998, 0.5504], ["Ga", 0.1655, 0.1664, 0.5513], ["Ga", 0.3331, 0.4989, 0.5515], ["Ga", 0.5002, 0.8325, 0.5508], ["Ga", 0.5002, 0.3339, 0.5508], ["Ga", 0.6666, 0.6666, 0.551], ["Ga", 0.8333, 0.9993, 0.5511], ["Ga", 0.666, 0.166, 0.5503], ["Ga", 0.8337, 0.5001, 0.5506], ["Ga", 0.0001, 0.8343, 0.5507], ["Ga", 0.0008, 0.3332, 0.5509], ["N", 0.0, 0.5, 0.5368], ["N", 0.1667, 0.8333, 0.5368], ["N", 0.0, 0.0, 0.5368], ["N", 0.1667, 0.3333, 0.5368], ["N", 0.3333, 0.6667, 0.5368], ["N", 0.3333, 0.1667, 0.5368], ["N", 0.5, 0.5, 0.5368], ["N", 0.6667, 0.8333, 0.5368], ["N", 0.5, 0.0, 0.5368], ["N", 0.6667, 0.3333, 0.5368], ["N", 0.8333, 0.6667, 0.5368], ["N", 0.8333, 0.1667, 0.5368], ["Ga", 0.0, 0.5, 0.4945], ["Ga", 0.1667, 0.8333, 0.4945], ["Ga", 0.0, 0.0, 0.4945], ["Ga", 0.1667, 0.3333, 0.4945], ["Ga", 0.3333, 0.6667, 0.4945], ["Ga", 0.3333, 0.1667, 0.4945], ["Ga", 0.5, 0.5, 0.4945], ["Ga", 0.6667, 0.8333, 0.4945], ["Ga", 0.5, 0.0, 0.4945], ["Ga", 0.6667, 0.3333, 0.4945], ["Ga", 0.8333, 0.6667, 0.4945], ["Ga", 0.8333, 0.1667, 0.4945], ["N", 0.1667, 0.6667, 0.4806], ["N", 0.3333, 1.0, 0.4806], ["N", 0.1667, 0.1667, 0.4806], ["N", 0.3333, 0.5, 0.4806], ["N", 0.5, 0.8333, 0.4806], ["N", 0.5, 0.3333, 0.4806], ["N", 0.6667, 0.6667, 0.4806], ["N", 0.8333, 1.0, 0.4806], ["N", 0.6667, 0.1667, 0.4806], ["N", 0.8333, 0.5, 0.4806], ["N", 0.0, 0.8333, 0.4806], ["N", 1.0, 0.3333, 0.4806], ["Ga", 0.1667, 0.6667, 0.4383], ["Ga", 0.3333, 1.0, 0.4383], ["Ga", 0.1667, 0.1667, 0.4383], ["Ga", 0.3333, 0.5, 0.4383], ["Ga", 0.5, 0.8333, 0.4383], ["Ga", 0.5, 0.3333, 0.4383], ["Ga", 0.6667, 0.6667, 0.4383], ["Ga", 0.8333, 1.0, 0.4383], ["Ga", 0.6667, 0.1667, 0.4383], ["Ga", 0.8333, 0.5, 0.4383], ["Ga", 0.0, 0.8333, 0.4383], ["Ga", 1.0, 0.3333, 0.4383], ["N", 0.0, 0.5, 0.4245], ["N", 0.1667, 0.8333, 0.4245], ["N", 0.0, 0.0, 0.4245], ["N", 0.1667, 0.3333, 0.4245], ["N", 0.3333, 0.6667, 0.4245], ["N", 0.3333, 0.1667, 0.4245], ["N", 0.5, 0.5, 0.4245], ["N", 0.6667, 0.8333, 0.4245], ["N", 0.5, 0.0, 0.4245], ["N", 0.6667, 0.3333, 0.4245], ["N", 0.8333, 0.6667, 0.4245], ["N", 0.8333, 0.1667, 0.4245], ["Ga", 0.0, 0.5, 0.3821], ["Ga", 0.1667, 0.8333, 0.3821], ["Ga", 0.0, 0.0, 0.3821], ["Ga", 0.1667, 0.3333, 0.3821], ["Ga", 0.3333, 0.6667, 0.3821], ["Ga", 0.3333, 0.1667, 0.3821], ["Ga", 0.5, 0.5, 0.3821], ["Ga", 0.6667, 0.8333, 0.3821], ["Ga", 0.5, 0.0, 0.3821], ["Ga", 0.6667, 0.3333, 0.3821], ["Ga", 0.8333, 0.6667, 0.3821], ["Ga", 0.8333, 0.1667, 0.3821], ["N", 0.1667, 0.6667, 0.3683], ["N", 0.3333, 1.0, 0.3683], ["N", 0.1667, 0.1667, 0.3683], ["N", 0.3333, 0.5, 0.3683], ["N", 0.5, 0.8333, 0.3683], ["N", 0.5, 0.3333, 0.3683], ["N", 0.6667, 0.6667, 0.3683], ["N", 0.8333, 1.0, 0.3683], ["N", 0.6667, 0.1667, 0.3683], ["N", 0.8333, 0.5, 0.3683], ["N", 0.0, 0.8333, 0.3683], ["N", 1.0, 0.3333, 0.3683], ["H", 0.3333, 1.0, 0.3462], ["H", 0.1667, 0.1667, 0.3462], ["H", 0.3333, 0.5, 0.3462], ["H", 0.5, 0.8333, 0.3462], ["H", 0.6667, 0.6667, 0.3462], ["H", 0.6667, 0.1667, 0.3462], ["H", 0.8333, 0.5, 0.3462], ["H", 0.0, 0.8333, 0.3462], ["H", 1.0, 0.3333, 0.3462], ["Ga", 0.0018, 0.5036, 0.0005], ["Ga", 0.1642, 0.8331, 0.9987], ["Ga", 0.9958, 0.9972, 0.0002], ["Ga", 0.1659, 0.3337, 0.0012], ["Ga", 0.333, 0.667, 0.001], ["Ga", 0.3314, 0.1661, 0.9993], ["Ga", 0.4987, 0.4992, 0.9994], ["Ga", 0.6657, 0.8346, 0.0003], ["Ga", 0.4999, 0.0027, 0.0006], ["Ga", 0.6658, 0.3351, 0.9998], ["Ga", 0.8328, 0.6699, 0.0002], ["Ga", 0.8323, 0.1678, 0.0005], ["N", 0.1675, 0.6691, 0.0143], ["N", 0.3322, 0.0, 0.0134], ["N", 0.1635, 0.1646, 0.0134], ["N", 0.3343, 0.4996, 0.0146], ["N", 0.5, 0.8357, 0.0137], ["N", 0.4983, 0.3329, 0.0137], ["N", 0.664, 0.6673, 0.0136], ["N", 0.8312, 0.0008, 0.014], ["N", 0.6665, 0.1698, 0.0142], ["N", 0.8328, 0.502, 0.0134], ["N", 0.9978, 0.8332, 0.0146], ["N", 0.9984, 0.3339, 0.014], ["Ga", 0.1669, 0.6675, 0.0561], ["Ga", 0.3328, 0.9997, 0.0557], ["Ga", 0.1664, 0.1661, 0.0559], ["Ga", 0.334, 0.5001, 0.0563], ["Ga", 0.5001, 0.8337, 0.0561], ["Ga", 0.4998, 0.3333, 0.0558], ["Ga", 0.6663, 0.6666, 0.0559], ["Ga", 0.8333, 0.0001, 0.0562], ["Ga", 0.6667, 0.1674, 0.0562], ["Ga", 0.8333, 0.5003, 0.0559], ["Ga", 1.0, 0.8332, 0.0562], ["Ga", 0.9998, 0.3335, 0.0562], ["N", 0.0, 0.5, 0.07], ["N", 0.1667, 0.8333, 0.07], ["N", 0.0, 0.0, 0.07], ["N", 0.1667, 0.3333, 0.07], ["N", 0.3333, 0.6667, 0.07], ["N", 0.3333, 0.1667, 0.07], ["N", 0.5, 0.5, 0.07], ["N", 0.6667, 0.8333, 0.07], ["N", 0.5, 0.0, 0.07], ["N", 0.6667, 0.3333, 0.07], ["N", 0.8333, 0.6667, 0.07], ["N", 0.8333, 0.1667, 0.07], ["Ga", 0.0, 0.5, 0.1123], ["Ga", 0.1667, 0.8333, 0.1123], ["Ga", 0.0, 0.0, 0.1123], ["Ga", 0.1667, 0.3333, 0.1123], ["Ga", 0.3333, 0.6667, 0.1123], ["Ga", 0.3333, 0.1667, 0.1123], ["Ga", 0.5, 0.5, 0.1123], ["Ga", 0.6667, 0.8333, 0.1123], ["Ga", 0.5, 0.0, 0.1123], ["Ga", 0.6667, 0.3333, 0.1123], ["Ga", 0.8333, 0.6667, 0.1123], ["Ga", 0.8333, 0.1667, 0.1123], ["N", 0.1667, 0.6667, 0.1262], ["N", 0.3333, 1.0, 0.1262], ["N", 0.1667, 0.1667, 0.1262], ["N", 0.3333, 0.5, 0.1262], ["N", 0.5, 0.8333, 0.1262], ["N", 0.5, 0.3333, 0.1262], ["N", 0.6667, 0.6667, 0.1262], ["N", 0.8333, 1.0, 0.1262], ["N", 0.6667, 0.1667, 0.1262], ["N", 0.8333, 0.5, 0.1262], ["N", 0.0, 0.8333, 0.1262], ["N", 1.0, 0.3333, 0.1262], ["Ga", 0.1667, 0.6667, 0.1685], ["Ga", 0.3333, 1.0, 0.1685], ["Ga", 0.1667, 0.1667, 0.1685], ["Ga", 0.3333, 0.5, 0.1685], ["Ga", 0.5, 0.8333, 0.1685], ["Ga", 0.5, 0.3333, 0.1685], ["Ga", 0.6667, 0.6667, 0.1685], ["Ga", 0.8333, 1.0, 0.1685], ["Ga", 0.6667, 0.1667, 0.1685], ["Ga", 0.8333, 0.5, 0.1685], ["Ga", 0.0, 0.8333, 0.1685], ["Ga", 1.0, 0.3333, 0.1685], ["N", 0.0, 0.5, 0.1824], ["N", 0.1667, 0.8333, 0.1824], ["N", 0.0, 0.0, 0.1824], ["N", 0.1667, 0.3333, 0.1824], ["N", 0.3333, 0.6667, 0.1824], ["N", 0.3333, 0.1667, 0.1824], ["N", 0.5, 0.5, 0.1824], ["N", 0.6667, 0.8333, 0.1824], ["N", 0.5, 0.0, 0.1824], ["N", 0.6667, 0.3333, 0.1824], ["N", 0.8333, 0.6667, 0.1824], ["N", 0.8333, 0.1667, 0.1824], ["Ga", 0.0, 0.5, 0.2247], ["Ga", 0.1667, 0.8333, 0.2247], ["Ga", 0.0, 0.0, 0.2247], ["Ga", 0.1667, 0.3333, 0.2247], ["Ga", 0.3333, 0.6667, 0.2247], ["Ga", 0.3333, 0.1667, 0.2247], ["Ga", 0.5, 0.5, 0.2247], ["Ga", 0.6667, 0.8333, 0.2247], ["Ga", 0.5, 0.0, 0.2247], ["Ga", 0.6667, 0.3333, 0.2247], ["Ga", 0.8333, 0.6667, 0.2247], ["Ga", 0.8333, 0.1667, 0.2247], ["N", 0.1667, 0.6667, 0.2385], ["N", 0.3333, 1.0, 0.2385], ["N", 0.1667, 0.1667, 0.2385], ["N", 0.3333, 0.5, 0.2385], ["N", 0.5, 0.8333, 0.2385], ["N", 0.5, 0.3333, 0.2385], ["N", 0.6667, 0.6667, 0.2385], ["N", 0.8333, 1.0, 0.2385], ["N", 0.6667, 0.1667, 0.2385], ["N", 0.8333, 0.5, 0.2385], ["N", 0.0, 0.8333, 0.2385], ["N", 1.0, 0.3333, 0.2385], ["H", 0.3333, 1.0, 0.2606], ["H", 0.1667, 0.1667, 0.2606], ["H", 0.3333, 0.5, 0.2606], ["H", 0.5, 0.8333, 0.2606], ["H", 0.6667, 0.6667, 0.2606], ["H", 0.6667, 0.1667, 0.2606], ["H", 0.8333, 0.5, 0.2606], ["H", 0.0, 0.8333, 0.2606], ["H", 1.0, 0.3333, 0.2606], ["O", 0.9936, 0.4938, 0.648], ["O", 0.9363, 0.4486, 0.8586], ["O", 0.6841, 0.6953, 0.6982], ["Mg", 0.8005, 0.6274, 0.7151], ["O", 0.5184, 0.3388, 0.912], ["O", 0.3358, 0.6493, 0.9618], ["Ta", 0.0056, 0.6666, 0.6695], ["Mg", 0.0134, 0.6746, 0.9361], ["O", 0.3225, 0.2958, 0.8585], ["Ta", 0.8228, 0.3166, 0.6717], ["Ta", 0.3479, 0.8214, 0.6722], ["O", 0.9721, 0.9719, 0.9604], ["Mg", 0.0927, 0.4406, 0.8743], ["Mg", 0.0279, 0.1553, 0.6724], ["O", 0.0143, 0.5076, 0.9606], ["O", 0.9726, 0.3095, 0.6905], ["O", 0.9822, 0.7619, 0.8183], ["Mg", 0.4955, 0.667, 0.9356], ["Ta", 0.2899, 0.8789, 0.7739], ["Ta", 0.5365, 0.0808, 0.8297], ["O", 0.7237, 0.128, 0.8424], ["O", 0.2159, 0.756, 0.8123], ["O", 0.1756, 0.107, 0.7015], ["Mg", 0.3886, 0.185, 0.7827], ["O", 0.4962, 0.3904, 0.7784], ["Mg", 0.6234, 0.8032, 0.7233], ["O", 0.4576, 0.6486, 0.8117], ["O", 0.3182, 0.9627, 0.694], ["O", 0.6902, 0.9776, 0.7447], ["O", 0.1982, 0.68, 0.9156], ["O", 0.6854, 0.3327, 0.6455], ["Ta", 0.8134, 0.3463, 0.8318], ["O", 0.8047, 0.5538, 0.7518], ["Mg", 0.1453, 0.9244, 0.7224], ["O", 0.2553, 0.5898, 0.855], ["O", 0.3338, 0.6644, 0.6478], ["O", 0.3405, 0.0366, 0.7516], ["O", 0.4967, 0.3018, 0.6971], ["O", 0.4569, 0.923, 0.8015], ["O", 0.2509, 0.0062, 0.803], ["O", 0.3465, 0.9957, 0.9138], ["O", 0.6978, 0.169, 0.6965], ["O", 0.6647, 0.3414, 0.9591], ["O", 0.8135, 0.1592, 0.9604], ["Ta", 0.1507, 0.889, 0.8355], ["Ta", 0.1529, 0.1728, 0.8732], ["Mg", 0.6676, 0.9935, 0.6667], ["O", 0.5285, 0.0256, 0.9603], ["O", 0.9864, 0.7758, 0.6996], ["O", 0.817, 0.2915, 0.7503], ["Ta", 0.5387, 0.5777, 0.7837], ["O", 0.2234, 0.4445, 0.7697], ["Mg", 0.4768, 0.268, 0.871], ["O", 0.321, 0.7568, 0.7504], ["O", 0.7237, 0.676, 0.7883], ["O", 0.1774, 0.351, 0.9614], ["O", 0.668, 0.8451, 0.9591], ["O", 0.0915, 0.8044, 0.7613], ["O", 0.1885, 0.1591, 0.9116], ["O", 0.3213, 0.4964, 0.9157], ["Mg", 0.1644, 0.4768, 0.672], ["Ta", 0.3421, 0.1439, 0.6841], ["O", 0.39, 0.0726, 0.8513], ["O", 0.5668, 0.1927, 0.7963], ["Ta", 0.8163, 0.1315, 0.7257], ["O", 0.6623, 0.8287, 0.6474], ["O", 0.8293, 0.5105, 0.9183], ["O", 0.33, 0.1666, 0.9595], ["O", 0.4576, 0.873, 0.8576], ["Mg", 0.4887, 0.166, 0.9389], ["O", 0.5002, 0.8486, 0.9151], ["Ta", 0.3589, 0.7282, 0.8301], ["O", 0.793, 0.4687, 0.8055], ["Ta", 0.0077, 0.3645, 0.767], ["O", 0.8333, 0.018, 0.695], ["O", 0.1522, 0.3228, 0.6486], ["O", 0.4798, 0.9642, 0.6462], ["Ta", 0.2785, 0.5709, 0.7377], ["O", 0.9859, 0.1986, 0.7482], ["O", 0.0876, 0.4926, 0.7327], ["Mg", 0.5081, 0.6498, 0.6703], ["O", 0.8172, 0.6708, 0.9598], ["O", 0.496, 0.8261, 0.6933], ["O", 0.1426, 0.8334, 0.9604], ["O", 0.9294, 0.3072, 0.8049], ["O", 0.868, 0.6826, 0.6461], ["Ta", 0.1807, 0.4987, 0.9381], ["O", 0.1641, 0.8035, 0.6457], ["Mg", 0.3278, 0.3275, 0.9373], ["Ta", 0.8432, 0.8424, 0.9327], ["O", 0.1712, 0.6732, 0.689], ["O", 0.1921, 0.8125, 0.8675], ["O", 0.0271, 0.5511, 0.7811], ["O", 0.0251, 0.3883, 0.9137], ["O", 0.3246, 0.5335, 0.7014], ["Mg", 0.8274, 0.8388, 0.669], ["O", 0.8082, 0.171, 0.645], ["O", 0.6347, 0.29, 0.8494], ["O", 0.9858, 0.8366, 0.9143], ["O", 0.9822, 0.9935, 0.6478], ["O", 0.83, 0.4951, 0.6887], ["Ta", 0.6667, 0.4971, 0.9325], ["O", 0.8027, 0.9738, 0.9112], ["O", 0.6715, 0.6649, 0.917], ["O", 0.0217, 0.2311, 0.8685], ["O", 0.3357, 0.1603, 0.6451], ["O", 0.5208, 0.509, 0.6473], ["O", 0.0866, 0.001, 0.8537], ["Mg", 0.8186, 0.122, 0.8801], ["Ta", 0.9277, 0.6413, 0.7831], ["Mg", 0.6886, 0.3567, 0.7691], ["O", 0.703, 0.1547, 0.9101], ["Mg", 0.6234, 0.4421, 0.6686], ["O", 0.4971, 0.6429, 0.7498], ["Ta", 0.336, 0.8414, 0.897], ["Mg", 0.8494, 0.3457, 0.9355], ["O", 0.5076, 0.4942, 0.959], ["Ta", 0.6663, 0.0113, 0.937], ["Mg", 0.1684, 0.9961, 0.9379]]}, "structure_after_r2scan": {"lattice_angstrom": [[9.567, 5.524, 0.0], [-9.567, 5.524, 0.0], [0.0, 0.0, 46.236]], "sites_fractional": [["Ga", 0.9995, 0.4982, 0.606], ["Ga", 0.1658, 0.8327, 0.6054], ["Ga", 0.9995, 0.001, 0.6089], ["Ga", 0.1666, 0.3312, 0.6095], ["Ga", 0.334, 0.6647, 0.6066], ["Ga", 0.3323, 0.1671, 0.6055], ["Ga", 0.5022, 0.5008, 0.6083], ["Ga", 0.6674, 0.8332, 0.6075], ["Ga", 0.4972, 0.9968, 0.6058], ["Ga", 0.6664, 0.3312, 0.6058], ["Ga", 0.836, 0.669, 0.6057], ["Ga", 0.8318, 0.1664, 0.6053], ["N", 0.1668, 0.6647, 0.5929], ["N", 0.3323, 0.9992, 0.5928], ["N", 0.1655, 0.1664, 0.5934], ["N", 0.3336, 0.4981, 0.594], ["N", 0.4995, 0.8311, 0.5928], ["N", 0.5007, 0.3338, 0.5931], ["N", 0.6689, 0.6678, 0.5931], ["N", 0.8327, 0.0002, 0.593], ["N", 0.6626, 0.1634, 0.5923], ["N", 0.8341, 0.5002, 0.5927], ["N", 0.0019, 0.8363, 0.5927], ["N", 0.0004, 0.3331, 0.5932], ["Ga", 0.1669, 0.6662, 0.5506], ["Ga", 0.3334, 0.0001, 0.5505], ["Ga", 0.1657, 0.1667, 0.5513], ["Ga", 0.3331, 0.4991, 0.5515], ["Ga", 0.5003, 0.8328, 0.5508], ["Ga", 0.5002, 0.334, 0.5509], ["Ga", 0.6667, 0.6669, 0.551], ["Ga", 0.8334, 0.9996, 0.5511], ["Ga", 0.666, 0.1661, 0.5503], ["Ga", 0.8337, 0.5004, 0.5505], ["Ga", 0.0002, 0.8346, 0.5507], ["Ga", 0.0008, 0.3334, 0.5509], ["N", 0.0, 0.5, 0.5368], ["N", 0.1667, 0.8333, 0.5368], ["N", 0.0, 0.0, 0.5368], ["N", 0.1667, 0.3333, 0.5368], ["N", 0.3333, 0.6667, 0.5368], ["N", 0.3333, 0.1667, 0.5368], ["N", 0.5, 0.5, 0.5368], ["N", 0.6667, 0.8333, 0.5368], ["N", 0.5, 0.0, 0.5368], ["N", 0.6667, 0.3333, 0.5368], ["N", 0.8333, 0.6667, 0.5368], ["N", 0.8333, 0.1667, 0.5368], ["Ga", 0.0, 0.5, 0.4945], ["Ga", 0.1667, 0.8333, 0.4945], ["Ga", 0.0, 0.0, 0.4945], ["Ga", 0.1667, 0.3333, 0.4945], ["Ga", 0.3333, 0.6667, 0.4945], ["Ga", 0.3333, 0.1667, 0.4945], ["Ga", 0.5, 0.5, 0.4945], ["Ga", 0.6667, 0.8333, 0.4945], ["Ga", 0.5, 0.0, 0.4945], ["Ga", 0.6667, 0.3333, 0.4945], ["Ga", 0.8333, 0.6667, 0.4945], ["Ga", 0.8333, 0.1667, 0.4945], ["N", 0.1667, 0.6667, 0.4806], ["N", 0.3333, 1.0, 0.4806], ["N", 0.1667, 0.1667, 0.4806], ["N", 0.3333, 0.5, 0.4806], ["N", 0.5, 0.8333, 0.4806], ["N", 0.5, 0.3333, 0.4806], ["N", 0.6667, 0.6667, 0.4806], ["N", 0.8333, 1.0, 0.4806], ["N", 0.6667, 0.1667, 0.4806], ["N", 0.8333, 0.5, 0.4806], ["N", 0.0, 0.8333, 0.4806], ["N", 1.0, 0.3333, 0.4806], ["Ga", 0.1667, 0.6667, 0.4383], ["Ga", 0.3333, 1.0, 0.4383], ["Ga", 0.1667, 0.1667, 0.4383], ["Ga", 0.3333, 0.5, 0.4383], ["Ga", 0.5, 0.8333, 0.4383], ["Ga", 0.5, 0.3333, 0.4383], ["Ga", 0.6667, 0.6667, 0.4383], ["Ga", 0.8333, 1.0, 0.4383], ["Ga", 0.6667, 0.1667, 0.4383], ["Ga", 0.8333, 0.5, 0.4383], ["Ga", 0.0, 0.8333, 0.4383], ["Ga", 1.0, 0.3333, 0.4383], ["N", 0.0, 0.5, 0.4245], ["N", 0.1667, 0.8333, 0.4245], ["N", 0.0, 0.0, 0.4245], ["N", 0.1667, 0.3333, 0.4245], ["N", 0.3333, 0.6667, 0.4245], ["N", 0.3333, 0.1667, 0.4245], ["N", 0.5, 0.5, 0.4245], ["N", 0.6667, 0.8333, 0.4245], ["N", 0.5, 0.0, 0.4245], ["N", 0.6667, 0.3333, 0.4245], ["N", 0.8333, 0.6667, 0.4245], ["N", 0.8333, 0.1667, 0.4245], ["Ga", 0.0, 0.5, 0.3821], ["Ga", 0.1667, 0.8333, 0.3821], ["Ga", 0.0, 0.0, 0.3821], ["Ga", 0.1667, 0.3333, 0.3821], ["Ga", 0.3333, 0.6667, 0.3821], ["Ga", 0.3333, 0.1667, 0.3821], ["Ga", 0.5, 0.5, 0.3821], ["Ga", 0.6667, 0.8333, 0.3821], ["Ga", 0.5, 0.0, 0.3821], ["Ga", 0.6667, 0.3333, 0.3821], ["Ga", 0.8333, 0.6667, 0.3821], ["Ga", 0.8333, 0.1667, 0.3821], ["N", 0.1667, 0.6667, 0.3683], ["N", 0.3333, 1.0, 0.3683], ["N", 0.1667, 0.1667, 0.3683], ["N", 0.3333, 0.5, 0.3683], ["N", 0.5, 0.8333, 0.3683], ["N", 0.5, 0.3333, 0.3683], ["N", 0.6667, 0.6667, 0.3683], ["N", 0.8333, 1.0, 0.3683], ["N", 0.6667, 0.1667, 0.3683], ["N", 0.8333, 0.5, 0.3683], ["N", 0.0, 0.8333, 0.3683], ["N", 1.0, 0.3333, 0.3683], ["H", 0.3333, 1.0, 0.3462], ["H", 0.1667, 0.1667, 0.3462], ["H", 0.3333, 0.5, 0.3462], ["H", 0.5, 0.8333, 0.3462], ["H", 0.6667, 0.6667, 0.3462], ["H", 0.6667, 0.1667, 0.3462], ["H", 0.8333, 0.5, 0.3462], ["H", 0.0, 0.8333, 0.3462], ["H", 1.0, 0.3333, 0.3462], ["Ga", 0.0036, 0.5036, 0.0003], ["Ga", 0.1658, 0.8331, 0.9987], ["Ga", 0.9973, 0.9972, 0.0002], ["Ga", 0.1674, 0.334, 0.001], ["Ga", 0.3345, 0.6668, 0.001], ["Ga", 0.3329, 0.1662, 0.9995], ["Ga", 0.5002, 0.499, 0.9995], ["Ga", 0.6673, 0.8346, 0.0004], ["Ga", 0.5016, 0.0027, 0.0005], ["Ga", 0.6671, 0.3352, 0.0001], ["Ga", 0.8341, 0.6697, 0.0003], ["Ga", 0.8337, 0.1677, 0.0005], ["N", 0.169, 0.6689, 0.0142], ["N", 0.3341, 0.0002, 0.0134], ["N", 0.1648, 0.1649, 0.0133], ["N", 0.3356, 0.4995, 0.0145], ["N", 0.5016, 0.8358, 0.0136], ["N", 0.4998, 0.3331, 0.0138], ["N", 0.6655, 0.6675, 0.0136], ["N", 0.8329, 0.0009, 0.0139], ["N", 0.6681, 0.1699, 0.0141], ["N", 0.8348, 0.5022, 0.0133], ["N", 0.9993, 0.8333, 0.0145], ["N", 0.0001, 0.3341, 0.0138], ["Ga", 0.167, 0.6675, 0.056], ["Ga", 0.3331, 0.9997, 0.0557], ["Ga", 0.1665, 0.1662, 0.0559], ["Ga", 0.3341, 0.5, 0.0563], ["Ga", 0.5002, 0.8338, 0.0561], ["Ga", 0.4998, 0.3333, 0.0559], ["Ga", 0.6664, 0.6666, 0.056], ["Ga", 0.8335, 0.0001, 0.0562], ["Ga", 0.6668, 0.1673, 0.0562], ["Ga", 0.8336, 0.5004, 0.0558], ["Ga", 0.0001, 0.8332, 0.0561], ["Ga", 1.0, 0.3336, 0.0561], ["N", 0.0, 0.5, 0.07], ["N", 0.1667, 0.8333, 0.07], ["N", 0.0, 0.0, 0.07], ["N", 0.1667, 0.3333, 0.07], ["N", 0.3333, 0.6667, 0.07], ["N", 0.3333, 0.1667, 0.07], ["N", 0.5, 0.5, 0.07], ["N", 0.6667, 0.8333, 0.07], ["N", 0.5, 0.0, 0.07], ["N", 0.6667, 0.3333, 0.07], ["N", 0.8333, 0.6667, 0.07], ["N", 0.8333, 0.1667, 0.07], ["Ga", 0.0, 0.5, 0.1123], ["Ga", 0.1667, 0.8333, 0.1123], ["Ga", 0.0, 0.0, 0.1123], ["Ga", 0.1667, 0.3333, 0.1123], ["Ga", 0.3333, 0.6667, 0.1123], ["Ga", 0.3333, 0.1667, 0.1123], ["Ga", 0.5, 0.5, 0.1123], ["Ga", 0.6667, 0.8333, 0.1123], ["Ga", 0.5, 0.0, 0.1123], ["Ga", 0.6667, 0.3333, 0.1123], ["Ga", 0.8333, 0.6667, 0.1123], ["Ga", 0.8333, 0.1667, 0.1123], ["N", 0.1667, 0.6667, 0.1262], ["N", 0.3333, 1.0, 0.1262], ["N", 0.1667, 0.1667, 0.1262], ["N", 0.3333, 0.5, 0.1262], ["N", 0.5, 0.8333, 0.1262], ["N", 0.5, 0.3333, 0.1262], ["N", 0.6667, 0.6667, 0.1262], ["N", 0.8333, 1.0, 0.1262], ["N", 0.6667, 0.1667, 0.1262], ["N", 0.8333, 0.5, 0.1262], ["N", 0.0, 0.8333, 0.1262], ["N", 1.0, 0.3333, 0.1262], ["Ga", 0.1667, 0.6667, 0.1685], ["Ga", 0.3333, 1.0, 0.1685], ["Ga", 0.1667, 0.1667, 0.1685], ["Ga", 0.3333, 0.5, 0.1685], ["Ga", 0.5, 0.8333, 0.1685], ["Ga", 0.5, 0.3333, 0.1685], ["Ga", 0.6667, 0.6667, 0.1685], ["Ga", 0.8333, 1.0, 0.1685], ["Ga", 0.6667, 0.1667, 0.1685], ["Ga", 0.8333, 0.5, 0.1685], ["Ga", 0.0, 0.8333, 0.1685], ["Ga", 1.0, 0.3333, 0.1685], ["N", 0.0, 0.5, 0.1824], ["N", 0.1667, 0.8333, 0.1824], ["N", 0.0, 0.0, 0.1824], ["N", 0.1667, 0.3333, 0.1824], ["N", 0.3333, 0.6667, 0.1824], ["N", 0.3333, 0.1667, 0.1824], ["N", 0.5, 0.5, 0.1824], ["N", 0.6667, 0.8333, 0.1824], ["N", 0.5, 0.0, 0.1824], ["N", 0.6667, 0.3333, 0.1824], ["N", 0.8333, 0.6667, 0.1824], ["N", 0.8333, 0.1667, 0.1824], ["Ga", 0.0, 0.5, 0.2247], ["Ga", 0.1667, 0.8333, 0.2247], ["Ga", 0.0, 0.0, 0.2247], ["Ga", 0.1667, 0.3333, 0.2247], ["Ga", 0.3333, 0.6667, 0.2247], ["Ga", 0.3333, 0.1667, 0.2247], ["Ga", 0.5, 0.5, 0.2247], ["Ga", 0.6667, 0.8333, 0.2247], ["Ga", 0.5, 0.0, 0.2247], ["Ga", 0.6667, 0.3333, 0.2247], ["Ga", 0.8333, 0.6667, 0.2247], ["Ga", 0.8333, 0.1667, 0.2247], ["N", 0.1667, 0.6667, 0.2385], ["N", 0.3333, 1.0, 0.2385], ["N", 0.1667, 0.1667, 0.2385], ["N", 0.3333, 0.5, 0.2385], ["N", 0.5, 0.8333, 0.2385], ["N", 0.5, 0.3333, 0.2385], ["N", 0.6667, 0.6667, 0.2385], ["N", 0.8333, 1.0, 0.2385], ["N", 0.6667, 0.1667, 0.2385], ["N", 0.8333, 0.5, 0.2385], ["N", 0.0, 0.8333, 0.2385], ["N", 1.0, 0.3333, 0.2385], ["H", 0.3333, 1.0, 0.2606], ["H", 0.1667, 0.1667, 0.2606], ["H", 0.3333, 0.5, 0.2606], ["H", 0.5, 0.8333, 0.2606], ["H", 0.6667, 0.6667, 0.2606], ["H", 0.6667, 0.1667, 0.2606], ["H", 0.8333, 0.5, 0.2606], ["H", 0.0, 0.8333, 0.2606], ["H", 1.0, 0.3333, 0.2606], ["O", 0.9931, 0.4973, 0.6478], ["O", 0.9293, 0.4462, 0.8587], ["O", 0.6854, 0.7025, 0.6984], ["Mg", 0.8004, 0.6312, 0.715], ["O", 0.5185, 0.3359, 0.9123], ["O", 0.3391, 0.6484, 0.9618], ["Ta", 0.0054, 0.6707, 0.6693], ["Mg", 0.0199, 0.6728, 0.9358], ["O", 0.3197, 0.2882, 0.858], ["Ta", 0.8235, 0.3204, 0.6716], ["Ta", 0.3477, 0.8239, 0.6721], ["O", 0.9752, 0.9702, 0.9603], ["Mg", 0.0859, 0.4344, 0.8728], ["Mg", 0.0324, 0.16, 0.6726], ["O", 0.0179, 0.5062, 0.9603], ["O", 0.9739, 0.3149, 0.6904], ["O", 0.9824, 0.7611, 0.8189], ["Mg", 0.5004, 0.6662, 0.9356], ["Ta", 0.2878, 0.8791, 0.7742], ["Ta", 0.5346, 0.0761, 0.8296], ["O", 0.7209, 0.1239, 0.8421], ["O", 0.2155, 0.7542, 0.8121], ["O", 0.1751, 0.1109, 0.7014], ["Mg", 0.3875, 0.1856, 0.7834], ["O", 0.4986, 0.3924, 0.7788], ["Mg", 0.6173, 0.8035, 0.7237], ["O", 0.4603, 0.648, 0.8118], ["O", 0.3183, 0.9648, 0.6941], ["O", 0.6904, 0.9797, 0.7445], ["O", 0.204, 0.6817, 0.9161], ["O", 0.6846, 0.3349, 0.6455], ["Ta", 0.808, 0.3448, 0.8316], ["O", 0.8018, 0.5547, 0.7516], ["Mg", 0.1454, 0.9261, 0.7228], ["O", 0.2506, 0.5812, 0.8536], ["O", 0.3345, 0.6676, 0.6477], ["O", 0.3361, 0.037, 0.752], ["O", 0.4954, 0.304, 0.6976], ["O", 0.4556, 0.9197, 0.8013], ["O", 0.2498, 0.0041, 0.8035], ["O", 0.3524, 0.9973, 0.9133], ["O", 0.6985, 0.1723, 0.6965], ["O", 0.6652, 0.3407, 0.9595], ["O", 0.8167, 0.1581, 0.9603], ["Ta", 0.1518, 0.8857, 0.8362], ["Ta", 0.151, 0.1692, 0.8735], ["Mg", 0.6669, 0.9985, 0.6668], ["O", 0.5322, 0.0252, 0.9602], ["O", 0.9867, 0.7792, 0.6996], ["O", 0.8165, 0.2941, 0.7501], ["Ta", 0.542, 0.5801, 0.7836], ["O", 0.2185, 0.4458, 0.7702], ["Mg", 0.471, 0.258, 0.8718], ["O", 0.319, 0.7583, 0.7502], ["O", 0.7277, 0.6807, 0.7878], ["O", 0.1799, 0.3507, 0.9611], ["O", 0.6708, 0.8441, 0.959], ["O", 0.0883, 0.8043, 0.7617], ["O", 0.1899, 0.1583, 0.9117], ["O", 0.3279, 0.4973, 0.9154], ["Mg", 0.1647, 0.4812, 0.6719], ["Ta", 0.3416, 0.146, 0.6844], ["O", 0.3853, 0.0618, 0.8515], ["O", 0.5658, 0.1903, 0.7963], ["Ta", 0.8163, 0.1339, 0.7257], ["O", 0.664, 0.8345, 0.6474], ["O", 0.8315, 0.508, 0.9186], ["O", 0.3311, 0.1651, 0.9596], ["O", 0.4583, 0.8671, 0.8577], ["Mg", 0.4897, 0.1644, 0.9394], ["O", 0.5038, 0.8478, 0.9151], ["Ta", 0.3575, 0.7239, 0.8299], ["O", 0.7878, 0.4684, 0.8057], ["Ta", 0.0061, 0.367, 0.7675], ["O", 0.8365, 0.024, 0.6947], ["O", 0.1534, 0.3278, 0.6485], ["O", 0.4797, 0.9673, 0.6462], ["Ta", 0.2758, 0.5719, 0.7379], ["O", 0.985, 0.2017, 0.7481], ["O", 0.0856, 0.4949, 0.733], ["Mg", 0.5119, 0.6566, 0.6699], ["O", 0.8175, 0.6693, 0.96], ["O", 0.4966, 0.8297, 0.6932], ["O", 0.1459, 0.8326, 0.9604], ["O", 0.9258, 0.3074, 0.8053], ["O", 0.8704, 0.6864, 0.6457], ["Ta", 0.1864, 0.4991, 0.9377], ["O", 0.165, 0.8067, 0.6457], ["Mg", 0.3312, 0.3266, 0.9371], ["Ta", 0.8457, 0.8388, 0.9326], ["O", 0.171, 0.6748, 0.689], ["O", 0.1934, 0.8054, 0.8677], ["O", 0.0191, 0.5495, 0.7812], ["O", 0.0312, 0.3912, 0.913], ["O", 0.3225, 0.5356, 0.7017], ["Mg", 0.8287, 0.8487, 0.6697], ["O", 0.8095, 0.1756, 0.6449], ["O", 0.6275, 0.2818, 0.8493], ["O", 0.9882, 0.8334, 0.9142], ["O", 0.9835, 0.9982, 0.6478], ["O", 0.8299, 0.4988, 0.6885], ["Ta", 0.6687, 0.4943, 0.9327], ["O", 0.8049, 0.969, 0.911], ["O", 0.6745, 0.6623, 0.9168], ["O", 0.0188, 0.2261, 0.8679], ["O", 0.3358, 0.1617, 0.6453], ["O", 0.5239, 0.5145, 0.6472], ["O", 0.0873, 0.9959, 0.8551], ["Mg", 0.816, 0.1113, 0.879], ["Ta", 0.9229, 0.643, 0.7832], ["Mg", 0.687, 0.3576, 0.7689], ["O", 0.7087, 0.1512, 0.9094], ["Mg", 0.6204, 0.4413, 0.6687], ["O", 0.4951, 0.642, 0.75], ["Ta", 0.3406, 0.8418, 0.8969], ["Mg", 0.8553, 0.3441, 0.935], ["O", 0.51, 0.4935, 0.9591], ["Ta", 0.6701, 0.01, 0.937], ["Mg", 0.1676, 0.9951, 0.9383]]}, "definitions": "The barrier for holes is the channel's valence edge less the insulator's, and that for electrons is the insulator's conduction edge less the channel's. By our own rule, the glass's valence edge passes over one filled level for every 20 anions, which in oxides usually puts it 0.2 to 0.7 eV under the highest, and with nitrogen can put it further. Its conduction edge passes over up to as many empty levels that are spread over fewer than ten atoms.", "run_times": ["r²SCAN and HSE06 on the channel's crystal (4 atoms): 11 s on 16 vCPUs (Intel Xeon).", "melt, quench and vibrations of the glass with PET-MAD, 6 runs (110 atoms): 1,496 to 3,610 s each on 4 vCPUs (AMD EPYC).", "r²SCAN relaxation of the glass in the DFT code, 6 runs (110 atoms): 138 to 618 s each on 16 vCPUs (AMD EPYC, Intel Xeon).", "levels of the glass in the DFT code, once with HSE06 and twice with dielectric-dependent PBE0, 6 runs (110 atoms): 251 to 332 s each on 16 vCPUs (AMD EPYC).", "melt and quench of the insulator on the channel with PET-MAD, 10 runs (287 atoms): 865 to 2,261 s each on 16 vCPUs (AMD EPYC, Intel Xeon).", "r²SCAN relaxation of the stack in the DFT code, 10 runs (377 atoms): 308 to 998 s each on 16 vCPUs (AMD EPYC, Intel Xeon)."]}